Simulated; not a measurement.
{"formula": "Ba2CrN3", "space_group": "P-1", "property": "electric field gradients and quadrupole couplings", "method": {"name": "r²SCAN", "program": "dft", "known_error": "In our tests on 74 crystals, 83 quadrupole couplings of various elements lay typically 10% from the measured ones, and within 25% four times in five, though small ones can be far off."}, "notes": ["The gradients are for atoms at rest. Vzz is the tensor's principal value of largest size. A coupling is the size of eQVzz/h, for the isotope's tabulated quadrupole moment Q (Stone, IAEA, INDC(NDS)-0833, 2021). A site's number counts its element's sites in the structure's order."], "caution": "Some of these results are doubtful; see the notes after them.", "structure": {"cell": {"a": 5.988, "b": 6.256, "c": 7.027, "alpha": 72.79, "beta": 67.5, "gamma": 63.74}, "sites": [["Ba", "2i", 0.0834, 0.1829, 0.1681], ["Ba", "2i", 0.34, 0.5591, 0.3065], ["Cr", "2i", 0.3671, 0.056, 0.6759], ["N", "2i", 0.1422, 0.3383, 0.732], ["N", "2i", 0.3169, 0.9221, 0.4968], ["N", "2i", 0.4046, 0.8493, 0.8932]], "relaxed_in": "r²SCAN", "starting_structure": "a guess, made by putting other elements into another crystal's structure, and relaxing or resizing it with learned potentials"}, "values": {"sites": {"Ba1": {"Vzz_1e21_V_per_m2": -11.9, "asymmetry": 0.74, "isotope": "137Ba", "quadrupole_coupling_size_MHz": 68.0, "highest_NQR_line_MHz": 36.9}, "Ba2": {"Vzz_1e21_V_per_m2": 6.18, "asymmetry": 0.24, "isotope": "137Ba", "quadrupole_coupling_size_MHz": 35.2, "highest_NQR_line_MHz": 17.8}, "Cr": {"Vzz_1e21_V_per_m2": 4.63, "asymmetry": 0.98, "isotope": "53Cr", "quadrupole_coupling_size_MHz": 16.8, "highest_NQR_line_MHz": 9.65}, "N1": {"Vzz_1e21_V_per_m2": 2.69, "asymmetry": 0.46, "Vzz_axis": "at 85° to its shortest bond (to Cr)", "isotope": "14N", "quadrupole_coupling_size_MHz": 1.33, "highest_NQR_line_MHz": 1.15}, "N2": {"Vzz_1e21_V_per_m2": -2.01, "asymmetry": 0.57, "Vzz_axis": "at 45° to its shortest bond (to Cr)", "isotope": "14N", "quadrupole_coupling_size_MHz": 0.992, "highest_NQR_line_MHz": 0.885}, "N3": {"Vzz_1e21_V_per_m2": 2.52, "asymmetry": 0.42, "Vzz_axis": "at 86° to its shortest bond (to Cr)", "isotope": "14N", "quadrupole_coupling_size_MHz": 1.25, "highest_NQR_line_MHz": 1.06}}}, "ground_state": {"method": "r²SCAN", "program": "dft", "energy_above_hull_meV_per_atom": 0, "magnetic_order": "none"}, "notes_on_the_results": {"notes": ["By Löwdin's projections, N1's p orbital along the axis of Vzz holds 1.31 electrons, and the two across it 1.38 each on average; N2's p orbital along the axis of Vzz holds 1.41 electrons, and the two across it 1.34 each on average; N3's p orbital along the axis of Vzz holds 1.29 electrons, and the two across it 1.37 each on average. These counts move charge from anions to cations, so they compare only between sites with like neighbours, and to about 0.03 electron. In our tests an imbalance of under 0.2 electron followed the gradient poorly.", "Where the asymmetry is near 1, Vzz's sign and axis say little.", "The remaining notes are on the crystal's structure and ground state.", "Learned potentials relaxed some other structures of this formula and put them higher, and DFT didn't calculate them, so one may still be lower.", "At its size, the gap in r²SCAN is typically 20 to 40% too narrow, by our tests, and can be under half the real one."]}, "run_times": {"this_property": ["r²SCAN single point with electric field gradients (12 atoms, 210 k-points): 10 s on 16 vCPUs (AMD EPYC).", "r²SCAN single point (12 atoms, 210 k-points): 14 s on 16 vCPUs (AMD EPYC).", "Together these used 6.4 vCPU-minutes."]}}